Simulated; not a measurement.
{"formula": "Sr2InGa", "space_group": "P2_1/m", "property": "orbital make-up of the electronic states", "method": {"name": "r²SCAN, with Löwdin's projections of the states", "program": "our DFT code", "known_error": "In our tests on 61 crystals, our DFT code and VASP agreed within 0.05 eV on a centre and 1 point on a share nine times in ten, but another choice of orbitals often changes a share by 10 to 60% of itself, and typically moves a centre by 0.1 eV, or by 0.3 for an early metal's d and 0.7 for a metal's p."}, "notes": ["Our DFT code projects the states on free atoms' orbitals, made orthogonal by Löwdin's method, and our own script averages over energy, so counts and shares are approximate.", "A shell's centre is the mean energy of the middle 80% of its filled states, over all its element's atoms, and its marks are the means around their 10% and 90% points. Its count includes its share of the bonds, so a formally empty shell has one too.", "Energies are from the Fermi level, and states are counted down to −17 eV. A shell may have gaps between its marks, so its centre is a mean and needn't be a level. Weight in a distant band can pull a mark far out, and the centre too.", "Densities of states are of both spins, and are converged to about 5%, except beside narrow peaks and in dips. Those at the Fermi level are averaged over about 0.1 eV, so beside a steep edge they take in its tail.", "The rest of the states lies in shells that aren't named, such as most elements' outer s, or in no orbital, as between the atoms. Most metals' empty p shells aren't projected on, so their neighbours' counts and shares take in part of that weight.", "The empty d shell of Sr is projected on for the shares, and not for the counts.", "The d shell of Sr is wide enough to take in part of the neighbours' states, so its weight at the Fermi level can be too high.", "These states are calculated without spin–orbit coupling, which would split In 5p."], "caution": "The crystal's structure or ground state is in some doubt; see the notes after the results.", "values": {"filled_shells": {"In 5s": {"electrons_per_atom": 1.4, "centre_eV": -5.26, "lower_mark_eV": -7.1, "upper_mark_eV": -2.7}, "In 5p": {"electrons_per_atom": 2.8, "centre_eV": -1.44, "lower_mark_eV": -4.8, "upper_mark_eV": -0.4}, "Ga 4s": {"electrons_per_atom": 1.5, "centre_eV": -5.76, "lower_mark_eV": -7.2, "upper_mark_eV": -3.0}, "Ga 4p": {"electrons_per_atom": 2.8, "centre_eV": -1.42, "lower_mark_eV": -4.4, "upper_mark_eV": -0.4}}, "states_at_the_fermi_level_per_eV_per_atom": 0.14, "mean_states_per_eV_per_atom_in_ranges_from_the_fermi_level": {"−1.5 to 0 eV": 0.71, "−0.3 to 0 eV": 0.3, "0 to 0.3 eV": 0.33, "0 to 1.5 eV": 0.65}, "shares_at_the_fermi_level_percent": {"Sr 4d": 41, "In 5p": 26, "Ga 4p": 23, "In 5s": 2, "Ga 4s": 2, "the rest": 6}, "states_at_the_fermi_level_per_eV_per_atom_of_its_element": {"Sr 4d": 0.12, "In 5s": 0.011, "In 5p": 0.15, "Ga 4s": 0.009, "Ga 4p": 0.13}}, "structure": {"cell": {"a": 6.686, "b": 4.707, "c": 9.014, "beta": 109.81}, "sites": [["Sr", "2e", 0.2107, 0.25, 0.4336], ["Sr", "2e", 0.2158, 0.25, 0.9231], ["In", "2e", 0.6363, 0.25, 0.7824], ["Ga", "2e", 0.6341, 0.25, 0.2859]], "relaxed_in": "r²SCAN", "starting_structure": "a calculated one from the Alexandria database"}, "ground_state": {"method": "r²SCAN", "program": "our DFT code", "energy_above_hull_meV_per_atom": 22, "magnetic_order": "ferrimagnetic"}, "notes_on_the_results": {"notes": ["Within 1.5 eV of the Fermi level the density of states, per eV and atom and averaged over about 0.1 eV, is highest (1.19) at −0.70 eV. It stays above half of that from −1.33 to −0.33 eV. Within 1.5 eV of the Fermi level it is lowest (0.12) at +0.05 eV.", "The remaining notes are on the crystal's structure and ground state.", "DFT often gives a metal weak moments that the real one lacks, so this one's may not be real."]}, "run_times": {"this_property": ["Our DFT code, r²SCAN single point with density of states, 2 runs (8 atoms, 240 k-points, 1,232-point k-mesh for the density of states, spin-polarised): 98 s to 1.8 min each on 16 vCPUs (AMD EPYC).", "Of these, the runs added for the analysis of the shells (methods run: r²SCAN) used 26 vCPU-minutes.", "Of these, the runs added for the analysis of the Fermi level (methods run: r²SCAN) used 28 vCPU-minutes.", "A calculation may also rest on runs that weren't added for it."]}}